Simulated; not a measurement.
{"formula": "Co2Ga5", "space_group": "P6_3/mmc", "property": "optical response and colour of a metal", "method": {"name": "r²SCAN", "program": "dft", "known_error": "In our tests on 21 metals, its reflectance near 633 nm missed the measured one by 4 percentage points in the median, but by 19 to 28 in copper, TiN and AuAl₂, and in an earlier test by 38 in VN."}, "notes": ["The spectrum is that of independent particles, without local fields or spin–orbit coupling. The free electrons' damping isn't calculated, but taken as 0.1 eV. The transitions between bands are smeared by 0.1 eV, and their lifetimes, which would smooth peaks and dips, are left out.", "A reflectance is a flat surface's at normal incidence, and the colour is that of its mirror reflection in daylight. They and ε are means over polarisations. The film is free-standing and has that mean ε, and the sunlight is AM1.5G. The sphere is far smaller than the wavelength, and a value for a range is a mean over photon energy. The dip is the lowest clear local minimum from 390 to 750 nm, and its place is only rough.", "The lowest plasmon is taken as the first energy at which ε₁ rises through zero with an ε₂ under 2, or under 5 if that zero is sharp. The strongest peak of energy loss can lie far higher. Over 8 eV ε₁ often grazes zero, so the plasmon can be many eV wide, and another zero could have counted. Its energy hasn't been tested against measurement.", "The remaining notes are on the crystal's structure and ground state.", "r²SCAN puts the magnetic metals Cr, Fe and Co too low in energy beside many of their compounds, so one that has been made can seem unstable, most of all where that element is among its competing phases."], "structure": {"cell": {"a": 7.651, "c": 7.586}, "sites": [["Co", "2c", "1/3", "2/3", 0.25], ["Co", "6h", 0.8698, 0.7396, 0.25], ["Ga", "2a", 0, 0, 0], ["Ga", "6h", 0.5316, 0.0632, 0.25], ["Ga", "12k", 0.1948, 0.3896, 0.0576]], "relaxed_in": "r²SCAN", "starting_structure": "a guess, made by putting other elements into another crystal's structure, and relaxing or resizing it with learned potentials"}, "values": {"unscreened_plasma_energy_of_free_electrons_eV": 2.22, "least_unscreened_plasma_energy_over_polarisations_eV": 1.81, "polarisation_of_plasmon_and_onset": "across c", "lowest_plasmon_eV": 15.51, "interband_onset_eV": null, "reflectance_percent": {"450 nm": 46, "550 nm": 47, "633 nm": 51, "650 nm": 51}, "permittivity_at_633_nm": {"ε1": 8.4, "ε2": 22}, "dip_in_reflectance": {"wavelength_nm": 470, "reflectance_percent": 45}, "interband_ε2": {"0.5 eV": 37, "0.75 eV": 51, "1 eV": 34, "1.25 eV": 27, "1.5 eV": 23, "2 eV": 21, "3 eV": 17, "5 eV": 16}, "colour_CIELAB": {"L*": 75, "a*": 2, "b*": 2, "C*": 3}, "sunlight_absorbed_by_an_opaque_piece_percent": 48, "daylight_through_a_10_nm_film_percent": 24, "width_of_hyperbolic_range_eV": 0.0, "absorption_of_a_small_sphere_in_water_um2_per_um3": {"400 to 700 nm": 9.5, "700 to 1350 nm": 4.3}, "mean_interband_ε2_from_800_to_2500_nm": 36}, "ground_state": {"method": "r²SCAN", "program": "dft", "energy_above_hull_meV_per_atom": 65, "magnetic_order": "none"}, "notes_on_the_results": {"notes": ["The free electrons' plasma energy is 2.22 eV (2.4 across c and 1.8 along c). The plasmon is given for light polarised across c, where the crystal conducts best. That polarisation's ε₁ first rises through zero at 0.25 eV, but with an ε₂ of 52 that is too damped to count as a plasmon. The lowest zero that is sharp, or has little loss, is the plasmon at 15.51 eV.", "Up to 8 eV, the mean ε₂ of the transitions between bands has local peaks of 57 at 0.7 eV and 29 at 4.2 eV. For light polarised across c, the ε₂ of the transitions between bands is already over 1 at 0.3 eV, the lowest energy that is looked at, so no onset is given. A clear window, in which it stays under 1 just above the plasmon, is looked for only where the plasmon lies under 5 eV.", "The absorption of a small sphere of it in water has no strong, clear peak between 0.5 and 5 eV, but rises to 28 μm² per μm³ by 5 eV. The sphere's plasmon needs ε₁ near −3.5 and a small ε₂."]}, "run_times": {"this_property": ["r²SCAN single point with independent-particle optics (28 atoms, 6×6×6 k-mesh, 358 bands, k·p interpolation between the k-points): 2.5 min on 16 vCPUs (Intel Xeon)."]}}